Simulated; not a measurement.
{"material": "P4/mbm Hf₃Ge₂(100) on P6/mmm HfB₂(11-20)", "family": "joints between two conductors", "design": {"substrate": "HfB2", "film": "Hf3Ge2", "fit": 1}, "method": "One abrupt interface between two stoichiometric slabs in vacuum, at 0 K, with the film strained to the substrate. Indices are on the axes of each space group's standard setting. Each crystal was relaxed beforehand in r²SCAN+rVV10 in VASP. The learned potential PET-MAD ranked its faces and endings, and with D3 chose the arrangement, and but for magnetic metals and some other magnets set the film's thinning and inner displacements and each slab's far face, which DFT holds as they are. r²SCAN+rVV10 in our DFT code (PAW, 480 eV, dipole correction) relaxed up to 6 Å on each side of the interface, and the same atoms of each slab alone, for up to three pairs of endings. The values are those of the pair with the highest work of separation less the cost of its two cuts, which is the potential's less what the bare slabs gain in DFT.", "check_against_measurements": {"summary": "The works were compared with published values for 30 pairs. The 6 pairs of solid elements, whose values rest on estimated surface energies, were 0.27 J/m² off (root mean square), but the 24 of a metal on a carbide, nitride or boride, mostly measured as liquid drops and then raised by 28% (the median by which the solid metals' calculated surface energies exceed their liquids' measured surface tensions), were 1.3 J/m² too high on average, and their differences hardly beat predicting none (1.15 against 1.26 J/m²). The work functions of 41 faces, nearly all of elements, were 0.31 eV off, and 0.11 eV too low on average. Works between other compounds, and the distance, are unchecked. About a fifth of the library was added after this comparison: most of its magnets, ordered alloys and semimetals, every crystal of over 24 atoms, and those with Pr, Nd or a noble gas.", "properties": {"work of separation": {"bar": "missed, with an error in a change of 1.18 J/m², against a bar of 0.45 and 1.44 for predicting no change", "least_change_taken_as_resolved": "1.45 J/m²"}, "contact potential": {"bar": "missed, with an error in a change of 0.41 eV, against a bar of 0.30 and 0.82 for predicting no change", "least_change_taken_as_resolved": "0.45 eV"}}}, "warnings": ["Nothing tests how far the two crystals would react in time, or whether this interface could be grown. Other faces, endings or oxygen contents can give very different values."], "substrate": {"formula": "HfB2", "space_group": "P6/mmm", "lattice_lengths_A": [3.133, 3.133, 3.475], "face": "(11-20)", "cells_in_the_ending": 1, "outer_planes_before_relaxing": "HfB₂, HfB₂ at 1.6 Å", "on_the_relaxed_bare_face": "each element's outermost atom lies at a depth of 0.0 Å for Hf and 0.1 Å for B", "bare_work_function_eV": 4.47}, "film": {"formula": "Hf3Ge2", "space_group": "P4/mbm", "lattice_lengths_A": [7.088, 7.088, 3.684], "face": "(100)", "cells_in_the_ending": 1, "outer_planes_before_relaxing": "Hf, HfGe at 1.1 Å, HfGe at 2.5 Å", "on_the_relaxed_bare_face": "each element's outermost atom lies at a depth of 0.0 Å for Hf and 0.7 Å for Ge", "note": "The lattice lengths are the unstrained crystal's, and the bare levels the strained film's.", "bare_work_function_eV": 3.41}, "fit": "3 cells of Hf₃Ge₂(100) on 4 of HfB₂(11-20), with [010] along [0001], in 75.4 Å² and 156 atoms; the film is strained by −1.8% and −1.9% in the plane and +1.5% along its normal", "values": {"work_of_separation_J_per_m2": 3.65, "shortest_distance_across_A": 2.23, "contact_potential_eV": -1.06}, "standard_errors": {}, "definitions": {"work_of_separation_J_per_m2": "The energy to part the interface into two relaxed slabs, with the film still strained.", "shortest_distance_across_A": "The shortest distance between an atom of the substrate and one of the film.", "contact_potential_eV": "The film's work function less the substrate's, on the bare faces that join."}, "search": ["the learned potential PET-MAD, with D3's dispersion, relaxed 32 placings of 2 pairs of endings, and has a work of separation of 3.77 J/m² for this one", "HfB₂ ends, before relaxing and in one cell of its face, in HfB₂, HfB₂ at 1.6 Å", "Hf₃Ge₂ ends, before relaxing and in one cell of its face, in Hf, HfGe at 1.1 Å, HfGe at 2.5 Å"], "other_endings": ["in the same DFT with Hf₃Ge₂ ending in HfGe, HfGe at 1.6 Å, Hf at 2.6 Å, which ranks 0.64 J/m² behind: contact potential −0.33 eV and work of separation 3.02 J/m², with a bare work function of 4.14 eV for Hf₃Ge₂ and Ge–B nearest across (its joined cell's furthest atom, of Hf, moved 0.68 Å)"], "bonding": "shortest distance across 2.23 Å (Hf–B, the film's atom first); contacts within 1.17 times their covalent radii and 0.7 Å of both atoms' shortest: Hf–B 13.3 per nm² at 2.23–2.90 Å, Hf–Hf 6.6 per nm² at 2.45–3.21 Å, Ge–Hf 4.0 per nm² at 2.81–3.03 Å", "structure": {"cell_A": [[6.951, 0.0, 0.0], [0.0, 10.852, 0.0], [0.0, 0.0, 40.32]], "symbols": "Hf B B Hf B B Hf B B Hf B B Hf B B Hf B B Hf B B Hf B B Hf B B Hf B B Hf B B Hf B B Hf B B Hf B B Hf B B Hf B B Hf B B Hf B B Hf B B Hf B B Hf B B Hf B B Hf B B Hf B B Hf B B Hf B B Hf B B Hf B B Hf B B Hf B B Hf B B Hf B B Ge Hf Hf Ge Hf Ge Hf Hf Ge Hf Ge Hf Hf Ge Hf Ge Hf Hf Ge Hf Ge Hf Hf Ge Hf Ge Hf Hf Ge Hf Ge Hf Hf Ge Hf Ge Hf Hf Ge Hf Ge Hf Hf Ge Hf Ge Hf Hf Ge Hf Ge Hf Hf Ge Hf Ge Hf Hf Ge Hf", "substrate_atoms": 96, "positions_from_the_learned_potential_A": [[0.0, 2.71, 7.13], [1.74, 0.87, 7.21], [1.74, 4.55, 7.2], [0.0, 10.85, 8.71], [1.74, 3.62, 8.72], [1.74, 1.81, 8.71], [6.95, 2.71, 10.27], [1.74, 0.91, 10.29], [1.74, 4.52, 10.29], [0.0, 0.0, 11.85], [1.74, 3.62, 11.85], [1.74, 1.81, 11.85], [0.0, 2.72, 13.4], [1.74, 0.9, 13.41], [1.74, 4.52, 13.41], [0.01, 0.0, 14.96], [1.75, 3.62, 14.99], [1.75, 1.81, 14.97], [0.02, 2.73, 16.5], [1.77, 0.92, 16.57], [1.77, 4.54, 16.6], [0.08, 0.0, 17.95], [1.65, 3.6, 18.23], [1.72, 1.86, 18.16], [0.0, 8.14, 7.13], [1.74, 6.29, 7.21], [1.74, 9.98, 7.2], [0.0, 5.43, 8.71], [1.74, 9.04, 8.72], [1.74, 7.24, 8.71], [6.95, 8.14, 10.27], [1.74, 6.33, 10.29], [1.74, 9.95, 10.29], [0.0, 5.43, 11.85], [1.74, 9.04, 11.85], [1.74, 7.23, 11.85], [0.0, 8.14, 13.4], [1.74, 6.33, 13.41], [1.74, 9.95, 13.41], [0.01, 5.43, 14.96], [1.75, 9.04, 14.98], [1.75, 7.23, 14.98], [0.02, 8.12, 16.5], [1.77, 6.31, 16.6], [1.77, 9.93, 16.57], [6.92, 5.43, 18.03], [1.71, 8.99, 18.16], [1.66, 7.24, 18.23], [3.48, 2.71, 7.13], [5.21, 0.87, 7.21], [5.21, 4.55, 7.2], [3.48, 10.85, 8.71], [5.21, 3.62, 8.72], [5.21, 1.81, 8.71], [3.47, 2.71, 10.27], [5.21, 0.91, 10.29], [5.21, 4.52, 10.29], [3.48, 0.0, 11.85], [5.21, 3.62, 11.85], [5.21, 1.81, 11.85], [3.47, 2.71, 13.4], [5.21, 0.9, 13.41], [5.21, 4.52, 13.4], [3.47, 0.0, 14.97], [5.2, 3.62, 14.94], [5.2, 1.81, 14.95], [3.45, 2.72, 16.57], [5.2, 0.91, 16.51], [5.18, 4.52, 16.48], [3.47, 0.0, 18.18], [5.19, 3.58, 17.92], [5.26, 1.79, 18.01], [3.48, 8.14, 7.13], [5.21, 6.29, 7.21], [5.21, 9.98, 7.2], [3.48, 5.43, 8.71], [5.21, 9.04, 8.72], [5.21, 7.24, 8.71], [3.47, 8.14, 10.27], [5.21, 6.33, 10.29], [5.21, 9.95, 10.29], [3.48, 5.43, 11.85], [5.21, 9.04, 11.85], [5.21, 7.23, 11.85], [3.47, 8.14, 13.4], [5.21, 6.33, 13.4], [5.21, 9.95, 13.4], [3.46, 5.43, 14.98], [5.2, 9.04, 14.95], [5.2, 7.24, 14.94], [3.45, 8.13, 16.57], [5.18, 6.33, 16.48], [5.2, 9.95, 16.51], [3.58, 5.43, 18.22], [5.26, 9.06, 18.01], [5.19, 7.27, 17.93], [2.05, 0.0, 33.19], [3.94, 1.81, 32.77], [0.67, 1.81, 31.76], [5.49, 0.0, 31.55], [2.91, 0.01, 30.51], [0.34, 0.01, 29.62], [5.2, 1.82, 29.36], [1.71, 1.82, 28.16], [3.81, 0.01, 27.9], [6.38, 0.0, 26.96], [2.0, 0.01, 26.01], [4.1, 1.82, 25.75], [0.62, 1.84, 24.55], [5.5, 0.01, 24.36], [2.89, 0.01, 23.46], [0.41, 0.01, 22.46], [5.16, 1.85, 22.28], [1.84, 1.76, 20.69], [3.67, 0.0, 20.92], [6.03, 0.01, 20.19], [2.05, 3.62, 33.19], [3.94, 5.43, 32.77], [0.67, 5.43, 31.76], [5.49, 3.62, 31.55], [2.91, 3.62, 30.51], [0.34, 3.62, 29.62], [5.2, 5.43, 29.36], [1.71, 5.43, 28.16], [3.81, 3.63, 27.9], [6.38, 3.62, 26.96], [2.0, 3.62, 26.01], [4.1, 5.43, 25.75], [0.65, 5.43, 24.48], [5.49, 3.66, 24.31], [2.93, 3.69, 23.34], [0.44, 3.57, 22.3], [5.31, 5.43, 22.07], [1.68, 5.43, 20.66], [3.85, 3.66, 20.64], [6.5, 3.03, 19.65], [2.05, 7.24, 33.19], [3.94, 9.05, 32.77], [0.67, 9.05, 31.76], [5.49, 7.24, 31.55], [2.91, 7.24, 30.51], [0.34, 7.24, 29.62], [5.2, 9.05, 29.36], [1.71, 9.05, 28.16], [3.81, 7.24, 27.9], [6.38, 7.24, 26.96], [2.0, 7.24, 26.01], [4.1, 9.05, 25.75], [0.63, 9.02, 24.55], [5.49, 7.21, 24.31], [2.93, 7.17, 23.34], [0.44, 7.29, 22.3], [5.16, 9.01, 22.28], [1.84, 9.1, 20.7], [3.85, 7.21, 20.64], [6.51, 7.84, 19.65]], "relaxed_positions_A": [[0.0, 2.71, 7.13], [1.74, 0.87, 7.21], [1.74, 4.55, 7.2], [0.0, 10.85, 8.71], [1.74, 3.62, 8.72], [1.74, 1.81, 8.71], [6.95, 2.71, 10.27], [1.74, 0.91, 10.29], [1.74, 4.52, 10.29], [0.0, 0.0, 11.85], [1.74, 3.62, 11.85], [1.74, 1.81, 11.85], [0.0, 2.72, 13.41], [1.74, 0.91, 13.41], [1.75, 4.52, 13.43], [0.02, -0.0, 14.95], [1.75, 3.62, 15.01], [1.75, 1.81, 14.99], [0.01, 2.73, 16.53], [1.76, 0.91, 16.58], [1.77, 4.54, 16.65], [0.08, -0.0, 17.95], [1.64, 3.59, 18.25], [1.72, 1.84, 18.16], [0.0, 8.14, 7.13], [1.74, 6.29, 7.21], [1.74, 9.98, 7.2], [0.0, 5.43, 8.71], [1.74, 9.04, 8.72], [1.74, 7.24, 8.71], [6.95, 8.14, 10.27], [1.74, 6.33, 10.29], [1.74, 9.95, 10.29], [0.0, 5.43, 11.85], [1.74, 9.04, 11.85], [1.74, 7.23, 11.85], [0.0, 8.14, 13.41], [1.75, 6.33, 13.43], [1.74, 9.95, 13.41], [0.01, 5.43, 14.97], [1.75, 9.04, 14.99], [1.75, 7.23, 15.01], [0.01, 8.13, 16.53], [1.77, 6.32, 16.65], [1.76, 9.94, 16.58], [6.93, 5.43, 18.05], [1.72, 9.01, 18.16], [1.64, 7.26, 18.25], [3.48, 2.71, 7.13], [5.21, 0.87, 7.21], [5.21, 4.55, 7.2], [3.48, 10.85, 8.71], [5.21, 3.62, 8.72], [5.21, 1.81, 8.71], [3.47, 2.71, 10.27], [5.21, 0.91, 10.29], [5.21, 4.52, 10.29], [3.48, 0.0, 11.85], [5.21, 3.62, 11.85], [5.21, 1.81, 11.85], [3.47, 2.71, 13.41], [5.21, 0.9, 13.41], [5.21, 4.52, 13.41], [3.47, 0.0, 14.98], [5.2, 3.62, 14.95], [5.21, 1.81, 14.97], [3.46, 2.71, 16.6], [5.21, 0.9, 16.53], [5.2, 4.53, 16.5], [3.47, 0.0, 18.16], [5.19, 3.59, 17.93], [5.27, 1.79, 18.03], [3.48, 8.14, 7.13], [5.21, 6.29, 7.21], [5.21, 9.98, 7.2], [3.48, 5.43, 8.71], [5.21, 9.04, 8.72], [5.21, 7.24, 8.71], [3.47, 8.14, 10.27], [5.21, 6.33, 10.29], [5.21, 9.95, 10.29], [3.48, 5.43, 11.85], [5.21, 9.04, 11.85], [5.21, 7.23, 11.85], [3.47, 8.14, 13.41], [5.21, 6.33, 13.41], [5.21, 9.95, 13.41], [3.47, 5.43, 14.99], [5.21, 9.05, 14.97], [5.2, 7.23, 14.95], [3.46, 8.14, 16.6], [5.2, 6.32, 16.5], [5.21, 9.95, 16.53], [3.61, 5.43, 18.28], [5.27, 9.06, 18.03], [5.19, 7.27, 17.93], [2.04, 0.0, 33.25], [3.92, 1.81, 32.82], [0.65, 1.81, 31.81], [5.48, 0.0, 31.6], [2.9, 0.01, 30.56], [0.32, 0.01, 29.67], [5.18, 1.81, 29.42], [1.7, 1.81, 28.21], [3.79, 0.01, 27.95], [6.36, 0.0, 27.01], [1.98, 0.01, 26.07], [4.08, 1.82, 25.81], [0.61, 1.83, 24.61], [5.48, 0.01, 24.39], [2.87, 0.01, 23.51], [0.38, 0.01, 22.47], [5.13, 1.84, 22.31], [1.83, 1.8, 20.7], [3.64, 0.01, 20.97], [6.01, 0.01, 20.18], [2.04, 3.62, 33.25], [3.92, 5.43, 32.82], [0.65, 5.43, 31.81], [5.48, 3.62, 31.6], [2.9, 3.62, 30.56], [0.32, 3.62, 29.67], [5.18, 5.43, 29.42], [1.7, 5.43, 28.21], [3.79, 3.63, 27.95], [6.36, 3.62, 27.01], [1.98, 3.62, 26.07], [4.08, 5.43, 25.81], [0.64, 5.43, 24.55], [5.48, 3.66, 24.35], [2.9, 3.67, 23.41], [0.38, 3.58, 22.37], [5.25, 5.43, 22.14], [1.66, 5.43, 20.78], [3.79, 3.69, 20.75], [6.38, 3.12, 19.75], [2.04, 7.24, 33.25], [3.92, 9.05, 32.82], [0.65, 9.05, 31.81], [5.48, 7.24, 31.6], [2.9, 7.24, 30.56], [0.32, 7.24, 29.67], [5.18, 9.05, 29.42], [1.7, 9.05, 28.21], [3.79, 7.24, 27.95], [6.36, 7.24, 27.01], [1.98, 7.24, 26.07], [4.08, 9.05, 25.81], [0.61, 9.03, 24.61], [5.48, 7.21, 24.35], [2.9, 7.2, 23.41], [0.38, 7.29, 22.37], [5.13, 9.02, 22.31], [1.82, 9.06, 20.71], [3.79, 7.18, 20.75], [6.39, 7.74, 19.74]], "largest_force_eV_per_A": 0.066}, "run_times": ["structure search with the learned potential PET-MAD and D3 (156 atoms): 248 s on 16 vCPUs (AMD EPYC).", "r²SCAN+rVV10 relaxation of a slab in our DFT code, 5 runs (60 to 156 atoms): 90 to 821 s each on 16 vCPUs (AMD EPYC, Intel Xeon).", "r²SCAN+rVV10 single point of a slab in our DFT code, 2 runs (156 atoms): 460 to 578 s each on 60 vCPUs (Intel Xeon).", "r²SCAN+rVV10 single point of a slab in our DFT code, 3 runs (60 to 96 atoms): 168 to 212 s each on 16 vCPUs (AMD EPYC)."]}